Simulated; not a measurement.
{"title": "The resistivity that dilute Os adds to Ru", "method": "Plane-wave PAW DFT in our DFT code, at 570 eV with a Fermi–Dirac smearing of 0.1 eV. In a small cell of 72 sites, r²SCAN relaxed each defect from one or more shaken starts with no symmetry, and the lowest end was searched for lower electronic and magnetic states in each functional but LAK, which is run without spin, and only where r²SCAN finds no moment. A moment that gains under 0.01 eV is dropped. That form, and up to two within 0.2 eV of it, were then relaxed with their symmetry held in a large cell of 216 sites at the crystal's own lattice, which chose between them. The resistivity is that of a lone defect in the infinite metal, to all orders in the large cell's self-consistent potential (on 4×4×4 k-points), and is averaged over its equivalent sites and orientations. One at.% is one defect for each 100 of the crystal's atoms. PBEsol, RPBE and LAK take the same structure, scaled to their own volume of the crystal. It's the cold, dilute limit, with no phonons, clusters or Kondo effect, and with no spin–orbit coupling unless that is named.", "our tests": "In our r²SCAN tests on about ten symmetric defects in six good metals, a denser mesh or a smearing of 0.04 eV changed the resistivity by at most 2%, and a cell of half the size by at most 4% (or 5% for one very weak scatterer). On 28 impurities' places, about twice as many fresh starts of the same kinds found nothing lower by more than about 0.01 eV, but other kinds of start often did. The functionals' spread is no bound on the error. Where H, B, C, N, O, F, P, S, Cl or Ar stands for a host atom, it was also searched from farther off that site. That found a lower form or pair at about one site in five, as their records say. Other guests had that search only in a few roomy hosts. About 600 of the searched sites also had a wider search in VASP, which led to a still lower form or pair at about 4% of them, so some of the rest probably have one too.", "lab check": "This method passed its lab check on elemental metals. The main method differed from the measured residual resistivities of 67 solutes and vacancies, in 12 elemental metals, by 30% on average, where our limit for passing is 35%. The 6 vacancies were off by a factor of 1.6 on average (5 too high), and the 12 solutes in cobalt by a factor of 1.6 on average (11 too low). The worst was a magnetic solute, too low by a factor of 4.9 in r²SCAN, but within a quarter in three other functionals. The main method differed from 6 less certain values, among them Ru's only two, by a factor of 2.3 on average. We found no measurement for Rh, Ir or a compound.", "host": {"formula": "Ru", "structure": "hcp", "space group": "P6_3/mmc (194)", "a, b and c in r²SCAN, Å": [2.705, 2.705, 4.264]}, "defects": [{"defect": "Os on the Ru site", "the added resistivity in the dilute limit, in µΩ·cm per at.%, as a mean over directions": {"r²SCAN": 0.116, "PBEsol": 0.109, "RPBE": 0.117, "LAK": 0.15}, "the methods' range, as % of their mean": 33, "that resistivity along each axis, in r²SCAN": {"a": 0.125, "c": 0.098}, "that resistivity from the small cell, in r²SCAN": {"relaxed": 0.112, "with the host's atoms left on their sites": 0.106, "relaxed, with spin–orbit coupling": 0.162}, "the relaxed defect, in r²SCAN": {"nearest atoms' distances from it, Å (and those of their sites in the perfect crystal)": ["6 Ru at 2.64 (2.64)", "6 Ru at 2.70 (2.70)"], "largest move of a host atom, Å": 0.0, "swelling of the crystal at a fixed number of sites, Å³, from the stress": 0.6, "Bader charge, e": -0.12}, "search": {"starts": 1}, "doubts": ["Some of these results are doubtful; see the notes after them."], "notes_on_the_results": {"doubts": ["Spin–orbit coupling, which these values lack, raises the small cell's by 45%."]}}], "series": ["The resistivity of Os in place of an atom in conductors for wiring", "The resistivity of foreign atoms on the Ru site of Ru"], "structures, in r²SCAN": {"crystal": {"primitive vectors, Å": [[2.7045, 0.0, 0.0], [-1.3523, 2.3422, 0.0], [0.0, 0.0, 4.2635]], "atoms, Å": ["Ru 0 1.5615 1.0659", "Ru 1.3523 0.7807 3.1976"], "supercell, in primitive vectors": [[3, -3, 0], [-3, -6, 0], [0, 0, -4]]}, "Os on the Ru site": {"place in the crystal, Å": [0.0, 1.561, 1.066], "nearest atoms, from there": ["Os 0 0 0", "Ru 0 1.564 -2.131", "Ru 0 1.564 2.131", "Ru 1.354 -0.782 -2.131", "Ru 1.354 -0.782 2.131", "Ru -1.354 -0.782 -2.131", "Ru -1.354 -0.782 2.131", "Ru 2.705 0.003 0", "Ru 1.355 2.341 0", "Ru -1.355 2.341 0", "Ru 1.35 -2.344 0", "Ru -1.35 -2.344 0", "Ru -2.705 0.003 0", "Ru 2.707 1.563 -2.135", "Ru 2.707 1.563 2.135", "Ru 0 -3.125 -2.135", "Ru 0 -3.125 2.135", "Ru -2.707 1.563 -2.135", "Ru -2.707 1.563 2.135", "Ru 0 0 4.263", "Ru 0 0 -4.263"]}}, "run_times": ["r²SCAN relaxation of the perfect crystal in our DFT code (2 atoms): 9 s on 8 vCPUs (AMD EPYC).", "r²SCAN relaxations from several starts, without symmetry, in our DFT code (72 atoms): 1,035 s on 16 vCPUs (Intel Xeon).", "r²SCAN search for lower electronic states in our DFT code (72 atoms): 1,852 s on 16 vCPUs (Intel Xeon).", "PBEsol stresses of the perfect crystal, for its volume, in our DFT code (2 atoms): 14 s on 8 vCPUs (AMD EPYC).", "PBEsol search for lower electronic states in our DFT code (72 atoms): 497 s on 16 vCPUs (Intel Xeon).", "RPBE stresses of the perfect crystal, for its volume, in our DFT code (2 atoms): 15 s on 8 vCPUs (AMD EPYC).", "RPBE search for lower electronic states in our DFT code (72 atoms): 408 s on 16 vCPUs (Intel Xeon).", "r²SCAN relaxation in our DFT code (216 atoms): 488 s on 16 vCPUs (Intel Xeon 6975P-C).", "r²SCAN residual resistivity in our DFT code, 3 runs (72 to 216 atoms): 94 to 1,068 s each on 16 vCPUs (AMD EPYC, Intel Xeon, Intel Xeon 6975P-C).", "PBEsol residual resistivity in our DFT code, in which at least one calculation stopped for want of memory: 622 s on 16 vCPUs (Intel Xeon 6975P-C).", "PBEsol residual resistivity in our DFT code (216 atoms): 26 s on one H100.", "RPBE residual resistivity in our DFT code, in which at least one calculation stopped for want of memory: 832 s on 16 vCPUs (AMD EPYC 9755).", "RPBE residual resistivity in our DFT code (216 atoms): 29 s on one H100.", "LAK stresses of the perfect crystal, for its volume, in our DFT code (2 atoms): 19 s on 8 vCPUs (AMD EPYC).", "LAK residual resistivity in our DFT code, in which at least one calculation stopped for want of memory: 604 s on 16 vCPUs (AMD EPYC 9755).", "LAK residual resistivity in our DFT code (216 atoms): 46 s on one H100.", "r²SCAN+SOC residual resistivity in our DFT code (72 atoms): 1,379 s on 16 vCPUs (Intel Xeon).", "r²SCAN single point on the perfect supercell in our DFT code, 2 runs (72 to 216 atoms): 18 to 61 s each on 16 vCPUs (AMD EPYC).", "PBEsol single point on the perfect supercell in our DFT code (216 atoms): 57 s on 16 vCPUs (AMD EPYC).", "RPBE single point on the perfect supercell in our DFT code (216 atoms): 56 s on 16 vCPUs (AMD EPYC).", "r²SCAN stresses of the perfect crystal, for its volume, in our DFT code (2 atoms): 17 s on 8 vCPUs (AMD EPYC)."]}